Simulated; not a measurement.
{"formula": "C16H23N3O6", "space_group": "P1", "property": "electric field gradients and quadrupole couplings", "method": {"name": "r²SCAN+rVV10", "program": "dft", "known_error": "In our tests on 74 crystals, 83 quadrupole couplings of various elements lay typically 10% from the measured ones, and within 25% four times in five, though small ones can be far off."}, "notes": ["The gradients are for atoms at rest. Vzz is the tensor's principal value of largest size. A coupling is the size of eQVzz/h, for the isotope's tabulated quadrupole moment Q (Stone, IAEA, INDC(NDS)-0833, 2021). A site's number counts its element's sites in the structure's order.", "Our tests had no ²H, and no ¹⁴N in a molecule. Where water or a CH₃, NH₃ or NH₄ group turns, a measured coupling is an average, and can be far smaller.", "The remaining notes are on the crystal's structure and ground state.", "In a crystal of molecules, the gap in r²SCAN+rVV10 was typically 35 to 45% narrower than by G₀W₀ in our tests."], "caution": "Some of these results are doubtful; see the notes after them.", "structure": {"cell": {"a": 5.256, "b": 5.589, "c": 14.415, "alpha": 80.32, "beta": 84.22, "gamma": 74.77}, "sites": [["C", "1a", 0, 0, 0], ["C", "1a", 0.0133, 0.089, 0.3226], ["C", "1a", 0.1217, 0.5935, 0.8989], ["C", "1a", 0.1331, 0.7799, 0.4635], ["C", "1a", 0.1833, 0.2249, 0.2527], ["C", "1a", 0.2211, 0.7993, 0.0199], ["C", "1a", 0.281, 0.5962, 0.9704], ["C", "1a", 0.2773, 0.2352, 0.5849], ["C", "1a", 0.3116, 0.4884, 0.6002], ["C", "1a", 0.5497, 0.4418, 0.6595], ["C", "1a", 0.5909, 0.6177, 0.1133], ["C", "1a", 0.7148, 0.7933, 0.8105], ["C", "1a", 0.8013, 0.2738, 0.3724], ["C", "1a", 0.8419, 0.994, 0.9304], ["C", "1a", 0.8955, 0.7925, 0.8789], ["C", "1a", 0.899, 0.9229, 0.2739], ["H", "1a", 0.0578, 0.7781, 0.2468], ["H", "1a", 0.0214, 0.1464, 0.6832], ["H", "1a", 0.0618, 0.3538, 0.1992], ["H", "1a", 0.051, 0.4171, 0.8068], ["H", "1a", 0.1197, 0.2661, 0.537], ["H", "1a", 0.1339, 0.5829, 0.6392], ["H", "1a", 0.2774, 0.3317, 0.2892], ["H", "1a", 0.3346, 0.0914, 0.2171], ["H", "1a", 0.4506, 0.4399, 0.9848], ["H", "1a", 0.4134, 0.8024, 0.6925], ["H", "1a", 0.4613, 0.1266, 0.5545], ["H", "1a", 0.5235, 0.6894, 0.4928], ["H", "1a", 0.532, 0.4425, 0.1373], ["H", "1a", 0.542, 0.9522, 0.8019], ["H", "1a", 0.6749, 0.6699, 0.1706], ["H", "1a", 0.6758, 0.1785, 0.4214], ["H", "1a", 0.6704, 0.1469, 0.9129], ["H", "1a", 0.6779, 0.4051, 0.32], ["H", "1a", 0.7374, 0.595, 0.0539], ["H", "1a", 0.7621, 0.8373, 0.3213], ["H", "1a", 0.7933, 0.0372, 0.2137], ["H", "1a", 0.8895, 0.3827, 0.4101], ["H", "1a", 0.9631, 0.1577, 0.0384], ["O", "1a", 0.1899, 0.3978, 0.8511], ["O", "1a", 0.2072, 0.9335, 0.3893], ["O", "1a", 0.2161, 0.0986, 0.6729], ["O", "1a", 0.3677, 0.8188, 0.089], ["O", "1a", 0.7124, 0.2365, 0.6675], ["O", "1a", 0.9084, 0.7567, 0.4845], ["N", "1a", 0.3461, 0.6506, 0.5125], ["N", "1a", 0.5589, 0.6349, 0.7017], ["N", "1a", 0.7521, 0.6111, 0.7619]], "relaxed_in": "r²SCAN+rVV10", "starting_structure": "a measured one from the Crystallography Open Database"}, "values": {"sites": {"C1": {"Vzz_1e21_V_per_m2": 1.39, "asymmetry": 0.64}, "C2": {"Vzz_1e21_V_per_m2": 4.85, "asymmetry": 0.02}, "C3": {"Vzz_1e21_V_per_m2": -3.36, "asymmetry": 0.26}, "C4": {"Vzz_1e21_V_per_m2": -2.25, "asymmetry": 0.91}, "C5": {"Vzz_1e21_V_per_m2": 0.57, "asymmetry": 0.6}, "C6": {"Vzz_1e21_V_per_m2": -3.67, "asymmetry": 0.04}, "C7": {"Vzz_1e21_V_per_m2": 0.93, "asymmetry": 0.1}, "C8": {"Vzz_1e21_V_per_m2": 3.64, "asymmetry": 0.42}, "C9": {"Vzz_1e21_V_per_m2": 2.79, "asymmetry": 0.46}, "C10": {"Vzz_1e21_V_per_m2": 3.16, "asymmetry": 0.53}, "C11": {"Vzz_1e21_V_per_m2": 4.4, "asymmetry": 0.06}, "C12": {"Vzz_1e21_V_per_m2": 3.16, "asymmetry": 0.4}, "C13": {"Vzz_1e21_V_per_m2": 0.79, "asymmetry": 0.79}, "C14": {"Vzz_1e21_V_per_m2": 3.13, "asymmetry": 0.19}, "C15": {"Vzz_1e21_V_per_m2": 1.11, "asymmetry": 0.66}, "C16": {"Vzz_1e21_V_per_m2": 0.7, "asymmetry": 0.76}, "H1": {"Vzz_1e21_V_per_m2": 2.81, "asymmetry": 0.04, "isotope": "2H", "quadrupole_coupling_size_MHz": 0.194, "highest_NQR_line_MHz": 0.147}, "H2": {"Vzz_1e21_V_per_m2": 2.96, "asymmetry": 0.18, "isotope": "2H", "quadrupole_coupling_size_MHz": 0.204, "highest_NQR_line_MHz": 0.162}, "H3": {"Vzz_1e21_V_per_m2": 2.83, "asymmetry": 0.03, "isotope": "2H", "quadrupole_coupling_size_MHz": 0.196, "highest_NQR_line_MHz": 0.148}, "H4": {"Vzz_1e21_V_per_m2": 2.94, "asymmetry": 0.17, "isotope": "2H", "quadrupole_coupling_size_MHz": 0.203, "highest_NQR_line_MHz": 0.161}, "H5": {"Vzz_1e21_V_per_m2": 2.7, "asymmetry": 0.08, "isotope": "2H", "quadrupole_coupling_size_MHz": 0.186, "highest_NQR_line_MHz": 0.143}, "H6": {"Vzz_1e21_V_per_m2": 2.56, "asymmetry": 0.04, "isotope": "2H", "quadrupole_coupling_size_MHz": 0.177, "highest_NQR_line_MHz": 0.134}, "H7": {"Vzz_1e21_V_per_m2": 2.8, "asymmetry": 0.03, "isotope": "2H", "quadrupole_coupling_size_MHz": 0.194, "highest_NQR_line_MHz": 0.147}, "H8": {"Vzz_1e21_V_per_m2": 2.81, "asymmetry": 0.04, "isotope": "2H", "quadrupole_coupling_size_MHz": 0.194, "highest_NQR_line_MHz": 0.148}, "H9": {"Vzz_1e21_V_per_m2": 2.97, "asymmetry": 0.11, "isotope": "2H", "quadrupole_coupling_size_MHz": 0.205, "highest_NQR_line_MHz": 0.159}, "H10": {"Vzz_1e21_V_per_m2": 2.37, "asymmetry": 0.26, "isotope": "2H", "quadrupole_coupling_size_MHz": 0.164, "highest_NQR_line_MHz": 0.133}, "H11": {"Vzz_1e21_V_per_m2": 2.68, "asymmetry": 0.09, "isotope": "2H", "quadrupole_coupling_size_MHz": 0.185, "highest_NQR_line_MHz": 0.143}, "H12": {"Vzz_1e21_V_per_m2": 3.4, "asymmetry": 0.21, "isotope": "2H", "quadrupole_coupling_size_MHz": 0.235, "highest_NQR_line_MHz": 0.188}, "H13": {"Vzz_1e21_V_per_m2": 2.68, "asymmetry": 0.08, "isotope": "2H", "quadrupole_coupling_size_MHz": 0.185, "highest_NQR_line_MHz": 0.143}, "H14": {"Vzz_1e21_V_per_m2": 2.6, "asymmetry": 0.1, "isotope": "2H", "quadrupole_coupling_size_MHz": 0.18, "highest_NQR_line_MHz": 0.139}, "H15": {"Vzz_1e21_V_per_m2": 2.78, "asymmetry": 0.1, "isotope": "2H", "quadrupole_coupling_size_MHz": 0.192, "highest_NQR_line_MHz": 0.149}, "H16": {"Vzz_1e21_V_per_m2": 2.84, "asymmetry": 0.02, "isotope": "2H", "quadrupole_coupling_size_MHz": 0.196, "highest_NQR_line_MHz": 0.148}, "H17": {"Vzz_1e21_V_per_m2": 2.83, "asymmetry": 0.08, "isotope": "2H", "quadrupole_coupling_size_MHz": 0.196, "highest_NQR_line_MHz": 0.151}, "H18": {"Vzz_1e21_V_per_m2": 2.83, "asymmetry": 0.03, "isotope": "2H", "quadrupole_coupling_size_MHz": 0.196, "highest_NQR_line_MHz": 0.148}, "H19": {"Vzz_1e21_V_per_m2": 2.66, "asymmetry": 0.08, "isotope": "2H", "quadrupole_coupling_size_MHz": 0.184, "highest_NQR_line_MHz": 0.142}, "H20": {"Vzz_1e21_V_per_m2": 2.8, "asymmetry": 0.03, "isotope": "2H", "quadrupole_coupling_size_MHz": 0.194, "highest_NQR_line_MHz": 0.147}, "H21": {"Vzz_1e21_V_per_m2": 2.82, "asymmetry": 0.04, "isotope": "2H", "quadrupole_coupling_size_MHz": 0.195, "highest_NQR_line_MHz": 0.148}, "H22": {"Vzz_1e21_V_per_m2": 2.76, "asymmetry": 0.03, "isotope": "2H", "quadrupole_coupling_size_MHz": 0.19, "highest_NQR_line_MHz": 0.144}, "H23": {"Vzz_1e21_V_per_m2": 2.95, "asymmetry": 0.08, "isotope": "2H", "quadrupole_coupling_size_MHz": 0.204, "highest_NQR_line_MHz": 0.157}, "O1": {"Vzz_1e21_V_per_m2": 14.2, "asymmetry": 0.57, "isotope": "17O", "quadrupole_coupling_size_MHz": 8.79, "highest_NQR_line_MHz": 2.5}, "O2": {"Vzz_1e21_V_per_m2": 16.6, "asymmetry": 0.52, "isotope": "17O", "quadrupole_coupling_size_MHz": 10.3, "highest_NQR_line_MHz": 2.94}, "O3": {"Vzz_1e21_V_per_m2": 15.4, "asymmetry": 0.96, "isotope": "17O", "quadrupole_coupling_size_MHz": 9.53, "highest_NQR_line_MHz": 2.54}, "O4": {"Vzz_1e21_V_per_m2": 17.3, "asymmetry": 0.66, "isotope": "17O", "quadrupole_coupling_size_MHz": 10.7, "highest_NQR_line_MHz": 2.99}, "O5": {"Vzz_1e21_V_per_m2": -14.4, "asymmetry": 0.38, "isotope": "17O", "quadrupole_coupling_size_MHz": 8.9, "highest_NQR_line_MHz": 2.6}, "O6": {"Vzz_1e21_V_per_m2": -13.2, "asymmetry": 0.57, "isotope": "17O", "quadrupole_coupling_size_MHz": 8.19, "highest_NQR_line_MHz": 2.32}, "N1": {"Vzz_1e21_V_per_m2": -9.65, "asymmetry": 0.22, "Vzz_axis": "at 87° to the line to its nearest atom, an H", "isotope": "14N", "quadrupole_coupling_size_MHz": 4.77, "highest_NQR_line_MHz": 3.84}, "N2": {"Vzz_1e21_V_per_m2": -7.67, "asymmetry": 0.92, "Vzz_axis": "at 89° to the line to its nearest atom, an H", "isotope": "14N", "quadrupole_coupling_size_MHz": 3.79, "highest_NQR_line_MHz": 3.72}, "N3": {"Vzz_1e21_V_per_m2": -8.91, "asymmetry": 0.72, "Vzz_axis": "at 40° to its shortest bond (to C)", "isotope": "14N", "quadrupole_coupling_size_MHz": 4.4, "highest_NQR_line_MHz": 4.09}}}, "ground_state": {"method": "r²SCAN+rVV10", "program": "dft", "energy_above_hull_meV_per_atom": 189, "magnetic_order": "none"}, "notes_on_the_results": {"notes": ["By Löwdin's projections, N1's p orbital along the axis of Vzz holds 1.67 electrons, and the two across it 1.22 each on average; N2's p orbital along the axis of Vzz holds 1.55 electrons, and the two across it 1.19 each on average; N3's p orbital along the axis of Vzz holds 1.53 electrons, and the two across it 1.14 each on average. These counts move charge from anions to cations, so they compare only between sites with like neighbours, and to about 0.03 electron. In our tests such counts followed large changes of a gradient, but not always those of about 10%.", "Where the asymmetry is near 1, Vzz's sign and axis say little.", "The remaining notes are on the crystal's structure and ground state.", "Its volume ends 5% smaller than in the measured structure from which it began. The calculation leaves out thermal and zero-point expansion."]}, "run_times": {"this_property": ["r²SCAN+rVV10 single point with electric field gradients (48 atoms, 112 k-points): 32 s on 16 vCPUs (AMD EPYC).", "r²SCAN+rVV10 single point (48 atoms, 112 k-points): 43 s on 16 vCPUs (Intel Xeon).", "Together these used 20 vCPU-minutes."]}}